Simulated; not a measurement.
{"series": "XPS lines: interstitial H beside site 52 in a stack of HfO₂/SiO₂ on Si(001), and in stacks of the same bonding, by the high-κ layer's share of Zr", "what_changes": "the high-κ layer's share of Zr. The atom with the hole differs too, as each member says", "about": "These values are gathered from the members' own records, and the series may have further members that aren't given here. A pair of members is compared in the methods that have both. The methods disagree on it if two put it in opposite orders, each by more than any stated margin, and it's otherwise too close to tell if one is within that margin. Signs are counted likewise. A percentage is null where the mean size is within the margin. Agreement between methods doesn't show that they're right.", "quantities": [{"quantity": "the change that the defect makes in an atom's Si 2p binding energy, in eV, with the defect in charge −1", "methods_and_checks": ["XPS binding energies by ΔSCF in VASP 6.6.1, with plane waves to 420 eV and PAW potentials, in the screened hybrid HSE06, the meta-GGA r²SCAN and the GGA PBEsol, each self-consistent. A binding energy is the total energy with one core electron taken from one atom, less the ground state's, with the atoms held. The valence electrons relax about the hole. The hole is spherical and has no spin, and the other core electrons are frozen, so there are no multiplets, spin–orbit splittings, satellites or widths. The structures were relaxed beforehand in our DFT code's HSE06. The runs have the one k-point (¼, ¼, ¼). The electron leaves the cell, and the hole's periodic images are removed by this study's own solution of Komsa and Pasquarello's model, with the layers' calculated optical permittivities. That leaves a lone hole at its nearest interface, with the thick layer on each side going on for ever, and with any layer of under 8.5 Å between them as it is. No layer has free carriers. The defect has the lowest form that a search found near its site, from starts that were built by rule or proposed by learned potentials. It's named as it was built, and its bonds show what it became. Only a few of the added and near atoms have a hole. Most near ones were picked for a bond to an added atom or for the largest change of their potential in our DFT code, so they aren't typical. Each charge has the spin that a search for lower electronic states found in our DFT code, and keeps it with the hole. Of the charges that stayed at the defect, those given are up to three that HSE06 has lowest as the Fermi level crosses the gap of Si, with the one at its top, and the neutral one of a bare O vacancy. None under −4 was tried, and those over +4 only for some impurities and added protons. The defect's own images are removed by that model too, with static permittivities, and its cell is lined up with the clean stack at the far atoms. Each binding energy is calculated as a difference from the same line in a gas, and put on an absolute scale by the measured Si 2p at 107.3 eV in SiH₄ (as given in Ozaki, arXiv:1607.05544, 2016). A shift uses no measured value. The valence edge of Si is its bulk's, at the layer's middle in the clean stack, in each functional's own bands, and a crystal's includes spin–orbit coupling. Its distance from this cell's last filled level is our DFT code's, with r²SCAN's for PBEsol. A measurement from the Fermi level is higher by that level's height over the edge. Against measurements, this study's HSE06 values (r²SCAN's at metals) were off on average by 0.32 eV (28.4%) in 55 shifts of atoms at interfaces or defects (with the right sign in 50 of the 51 of 0.3 eV or more), 0.33 eV (12.1%) in 16 shifts between layers (with the right sign in 16 of the 16 of 0.3 eV or more) and 0.42 eV (42% of a typical shift of 1 eV) in 38 lines counted from another element's or from a metal's Fermi level. Our marks are 25% with nine right signs in ten for each of the first two groups, and 0.5 eV for the third. By those, the first misses. Without GeO₂'s values, whose miss led us to change Ge's PAW file, the first group was 0.29 eV (26.6%) off, and the first misses. 49 more measured values have no calculated one. A measured peak's assignment to a bonding is itself often inferred, and some were measured on another shell, as Ga's and Ge's 3d. Of the shifts in the first two groups, Si's 36 were 0.20 eV (10.8%) off. As a test of the frozen core, HSE06's shifts between gas molecules were set against all-electron ΔSCF in PySCF: Si 2p was, on average over 5 shifts, 0.26 eV (12%) too large. Each value is one atom's, in one small model, and atoms of one bonding differ by a few tenths of an eV in a glass. The core is frozen but for the hole."], "members": [{"member": "0%: interstitial H, 7.4 Å into the Si from interface 4: Si47, 2.7 Å from the defect's centre, with bonds to four Si", "HSE06": -0.49, "r²SCAN": -0.47, "PBEsol": -0.38}, {"member": "0%: interstitial H, 7.4 Å into the Si from interface 4: Si52, bonded to the added H, with bonds to four Si and one H", "HSE06": -0.45, "r²SCAN": -0.44, "PBEsol": -0.39}, {"member": "100%: interstitial H, 7.4 Å into the Si from interface 4: Si47, 2.7 Å from the defect's centre, with bonds to four Si", "HSE06": -0.48, "r²SCAN": -0.46, "PBEsol": -0.38}, {"member": "100%: interstitial H, 7.4 Å into the Si from interface 4: Si52, bonded to the added H, with bonds to four Si and one H", "HSE06": -0.45, "r²SCAN": -0.44, "PBEsol": -0.38}, {"member": "48%: interstitial H, 7.4 Å into the Si from interface 4: Si47, 2.7 Å from the defect's centre, with bonds to four Si", "HSE06": -0.49, "r²SCAN": -0.47, "PBEsol": -0.38}, {"member": "48%: interstitial H, 7.4 Å into the Si from interface 4: Si52, bonded to the added H, with bonds to four Si and one H", "HSE06": -0.45, "r²SCAN": -0.44, "PBEsol": -0.39}], "agreement": {"margin": 0.1, "all methods": {"on_each_member's_sign": {"agree": 6, "disagree": 0}, "on_each_pair's_order": {"agree": 0, "disagree": 0, "too_close_to_tell": 15}}, "r²SCAN against HSE06": {"on_each_member's_sign": {"agree": 6, "disagree": 0}, "on_each_pair's_order": {"agree": 0, "disagree": 0, "too_close_to_tell": 15}, "mean_difference": 0.015, "mean_absolute_difference_as_percent_of_the_mean_size": 3.2, "mean_absolute_difference_in_changes_between_members_as_percent_of_their_mean_size": null}, "PBEsol against HSE06": {"on_each_member's_sign": {"agree": 6, "disagree": 0}, "on_each_pair's_order": {"agree": 0, "disagree": 0, "too_close_to_tell": 15}, "mean_difference": 0.085, "mean_absolute_difference_as_percent_of_the_mean_size": 18.1, "mean_absolute_difference_in_changes_between_members_as_percent_of_their_mean_size": null}}}, {"quantity": "the change that the defect makes in an atom's Si 2p binding energy, in eV, with the defect in charge +1", "methods_and_checks": ["XPS binding energies by ΔSCF in VASP 6.6.1, with plane waves to 420 eV and PAW potentials, in the screened hybrid HSE06, the meta-GGA r²SCAN and the GGA PBEsol, each self-consistent. A binding energy is the total energy with one core electron taken from one atom, less the ground state's, with the atoms held. The valence electrons relax about the hole. The hole is spherical and has no spin, and the other core electrons are frozen, so there are no multiplets, spin–orbit splittings, satellites or widths. The structures were relaxed beforehand in our DFT code's HSE06. The runs have the one k-point (¼, ¼, ¼). The electron leaves the cell, and the hole's periodic images are removed by this study's own solution of Komsa and Pasquarello's model, with the layers' calculated optical permittivities. That leaves a lone hole at its nearest interface, with the thick layer on each side going on for ever, and with any layer of under 8.5 Å between them as it is. No layer has free carriers. The defect has the lowest form that a search found near its site, from starts that were built by rule or proposed by learned potentials. It's named as it was built, and its bonds show what it became. Only a few of the added and near atoms have a hole. Most near ones were picked for a bond to an added atom or for the largest change of their potential in our DFT code, so they aren't typical. Each charge has the spin that a search for lower electronic states found in our DFT code, and keeps it with the hole. Of the charges that stayed at the defect, those given are up to three that HSE06 has lowest as the Fermi level crosses the gap of Si, with the one at its top, and the neutral one of a bare O vacancy. None under −4 was tried, and those over +4 only for some impurities and added protons. The defect's own images are removed by that model too, with static permittivities, and its cell is lined up with the clean stack at the far atoms. Each binding energy is calculated as a difference from the same line in a gas, and put on an absolute scale by the measured Si 2p at 107.3 eV in SiH₄ (as given in Ozaki, arXiv:1607.05544, 2016). A shift uses no measured value. The valence edge of Si is its bulk's, at the layer's middle in the clean stack, in each functional's own bands, and a crystal's includes spin–orbit coupling. Its distance from this cell's last filled level is our DFT code's, with r²SCAN's for PBEsol. A measurement from the Fermi level is higher by that level's height over the edge. Against measurements, this study's HSE06 values (r²SCAN's at metals) were off on average by 0.32 eV (28.4%) in 55 shifts of atoms at interfaces or defects (with the right sign in 50 of the 51 of 0.3 eV or more), 0.33 eV (12.1%) in 16 shifts between layers (with the right sign in 16 of the 16 of 0.3 eV or more) and 0.42 eV (42% of a typical shift of 1 eV) in 38 lines counted from another element's or from a metal's Fermi level. Our marks are 25% with nine right signs in ten for each of the first two groups, and 0.5 eV for the third. By those, the first misses. Without GeO₂'s values, whose miss led us to change Ge's PAW file, the first group was 0.29 eV (26.6%) off, and the first misses. 49 more measured values have no calculated one. A measured peak's assignment to a bonding is itself often inferred, and some were measured on another shell, as Ga's and Ge's 3d. Of the shifts in the first two groups, Si's 36 were 0.20 eV (10.8%) off. As a test of the frozen core, HSE06's shifts between gas molecules were set against all-electron ΔSCF in PySCF: Si 2p was, on average over 5 shifts, 0.26 eV (12%) too large. Each value is one atom's, in one small model, and atoms of one bonding differ by a few tenths of an eV in a glass. The core is frozen but for the hole."], "members": [{"member": "0%: interstitial H, 7.8 Å into the Si from interface 4: Si47, bonded to the added H, with bonds to three Si and one H", "HSE06": 1.05}, {"member": "0%: interstitial H, 7.8 Å into the Si from interface 4: Si52, bonded to the added H, with bonds to three Si and one H", "HSE06": 1.05}, {"member": "100%: interstitial H, 7.8 Å into the Si from interface 4: Si47, bonded to the added H, with bonds to three Si and one H", "HSE06": 1.04}, {"member": "100%: interstitial H, 7.8 Å into the Si from interface 4: Si52, bonded to the added H, with bonds to three Si and one H", "HSE06": 1.04}, {"member": "48%: interstitial H, 7.8 Å into the Si from interface 4: Si47, bonded to the added H, with bonds to three Si and one H", "HSE06": 1.05}, {"member": "48%: interstitial H, 7.8 Å into the Si from interface 4: Si52, bonded to the added H, with bonds to three Si and one H", "HSE06": 1.05}]}]}